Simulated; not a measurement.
{"formula": "CaMg14Sn", "space_group": "Amm2", "property": "Mössbauer parameters", "of": {"nucleus": "119Sn"}, "method": {"name": "r²SCAN", "program": "dft", "known_error": "In our tests its isomer shifts missed 27 measured ones by 0.12 mm/s on average, and its splittings were typically a quarter off, and too large for tin(II)."}, "notes": ["The parameters are for atoms at rest. Velocities are for the γ ray of 23.87 keV. The splitting has the sign of eQVzz, for the excited level's tabulated quadrupole moment Q of −132 mb (Stone, IAEA, INDC(NDS)-0833, 2021).", "The isomer shift is against CaSnO₃ or SnO₂, from the density at the nucleus by a straight line that is fitted to the measured shifts of 27 sites. How well it ranks similar crystals hasn't been tested.", "Spin–orbit coupling is left out, which can move the gradients at and beside Sn. In our tests it moved some heavy elements' by next to nothing, and Bi's in Bi₂Se₃ by over half."], "caution": "The crystal's structure or ground state is in some doubt; see the notes after the results.", "values": {"sites": {"Sn": {"isomer_shift_mm_per_s": 2.19, "quadrupole_splitting_mm_per_s": 1.38, "Vzz_1e21_V_per_m2": -16.3, "asymmetry": 0.38, "Vzz_axis": "along b (towards a neighbouring Ca)"}}}, "structure": {"cell": {"a": 10.42, "b": 6.353, "c": 11.355}, "sites": [["Ca", "2a", 0, 0, 0], ["Mg", "2b", 0.5, 0, 0.0026], ["Mg", "2b", 0.5, 0, 0.5003], ["Mg", "4c", 0.2431, 0, 0.3385], ["Mg", "4c", 0.2587, 0, 0.836], ["Mg", "4d", 0, 0.2449, 0.7503], ["Mg", "4e", 0.5, 0.2467, 0.253], ["Mg", "8f", 0.2575, 0.2505, 0.0903], ["Sn", "2a", 0, 0, 0.5088]], "relaxed_in": "r²SCAN", "starting_structure": "a calculated one from the Alexandria database"}, "ground_state": {"method": "r²SCAN", "program": "dft", "energy_above_hull_meV_per_atom": 84, "magnetic_order": "none"}, "notes_on_the_results": {"notes": ["By Löwdin's projections, Sn's valence shell holds 1.74 s and 4.00 p electrons, of which the p orbital along the axis of Vzz holds 1.39 electrons, and the two across it 1.31 each on average. These counts move charge from anions to cations, so they compare only between sites with like neighbours, and to about 0.03 electron. In our tests an imbalance of under 0.2 electron followed the gradient poorly. In a few test crystals an s electron was worth about +3.6 mm/s of shift, and a p electron −0.4.", "The remaining notes are on the crystal's structure and ground state.", "Learned potentials relaxed some other structures of this formula and put them higher, and DFT didn't calculate them, so one may still be lower."]}, "run_times": {"this_property": ["r²SCAN single point with electric field gradients, 2 runs (16 atoms): 16 s (480 k-points) and 19 s (256 k-points) on 16 vCPUs.", "r²SCAN single point (16 atoms, 648 k-points): 35 s on 16 vCPUs (AMD EPYC).", "Together these used 19 vCPU-minutes."]}}